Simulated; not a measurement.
{"series": "Knocking Hf, kicked with any ligands of its own, off bare monoclinic HfO₂(-111), along the normal, after a modification (O replaced by S)", "what_changes": "the coverage, and with it the site", "about": "These values are gathered from the members' own records, and the series may have further members that aren't given here. A pair of members is compared in the methods that have both. The methods disagree on it if two put it in opposite orders, each by more than any stated margin, and it's otherwise too close to tell if one is within that margin. Signs are counted likewise. A percentage is null where the mean size is within the margin. Agreement between methods doesn't show that they're right.", "quantities": [{"quantity": "the least kick that takes it off, in eV", "methods_and_checks": ["Molecular dynamics in r²SCAN in VASP, on few k-points, with each threshold found to within 3%. Where surfaces are compared, each has one site, chosen for its few bonds to the host, and beside a foreign atom if any is. It needn't be the easiest site. A group's atoms all get the same velocity, and the threshold for a recoil of just one of them could be quite different. A sample was searched again in other functionals. Three thresholds in r²SCAN were checked against electron-beam damage. A threshold's largest part is the energy to free an atom, which was checked by 24 elements' cohesive energies, without zero-point or spin–orbit terms. In r²SCAN those are a mean of 0.36 eV (6%) off, and the differences between elements 0.51 eV (25%), of which 94% have the right sign. The three thresholds meet the marks that were set beforehand, and those differences miss theirs, of 20%. Neither check has a surface of this sort, so it's unchecked."], "members": [{"member": "none: Hf from atom 96, with 6 bonds to O", "note": "HfO₂ leaves. Its own record lists doubts.", "r²SCAN": 16.9}, {"member": "1 in the cell, or 0.8 per nm²: Hf from atom 96, with 6 bonds to O and S", "note": "HfOS leaves.", "r²SCAN": 17.3}, {"member": "4 in the cell, or 3.1 per nm²: Hf from atom 98, with 6 bonds to O and S", "note": "HfOS leaves. Its own record lists doubts.", "r²SCAN": 19.5}, {"member": "9 in the cell, or 6.9 per nm²: Hf from atom 80, with 5 bonds to S", "note": "HfS₃ leaves.", "r²SCAN": 15.7}]}, {"quantity": "the frozen removal energy, in eV", "methods_and_checks": ["In VASP, on few k-points. The energy to take the kicked atoms far away with every atom frozen, theirs and the slab's, as single points on the r²SCAN structure. The slab and the free atoms are each neutral, and each the lowest that a few starting spins led to. The other methods start from r²SCAN's electronic states, and only rVV10 has long-range dispersion. Nothing relaxes, so it's more than a desorption energy. It can't be measured."], "members": [{"member": "none: Hf from atom 96, with 6 bonds to O", "note": "Its own record lists doubts.", "r²SCAN": 24.62, "r²SCAN+rVV10": 24.94, "PBEsol": 24.7, "RPBE": 22.29, "HSE06": 24.69}, {"member": "1 in the cell, or 0.8 per nm²: Hf from atom 96, with 6 bonds to O and S", "r²SCAN": 23.47, "r²SCAN+rVV10": 23.79, "PBEsol": 23.57, "RPBE": 21.27, "HSE06": 23.52}, {"member": "4 in the cell, or 3.1 per nm²: Hf from atom 98, with 6 bonds to O and S", "note": "Its own record lists doubts.", "r²SCAN": 21.43, "r²SCAN+rVV10": 21.75, "PBEsol": 21.45, "RPBE": 19.26, "HSE06": 21.54}, {"member": "9 in the cell, or 6.9 per nm²: Hf from atom 80, with 5 bonds to S", "r²SCAN": 16.43, "r²SCAN+rVV10": 16.71, "PBEsol": 16.93, "RPBE": 15.11, "HSE06": 16.41}], "agreement": {"margin": 0.1, "all methods": {"on_each_member's_sign": {"agree": 4, "disagree": 0}, "on_each_pair's_order": {"agree": 6, "disagree": 0}}, "r²SCAN+rVV10 against r²SCAN": {"on_each_member's_sign": {"agree": 4, "disagree": 0}, "on_each_pair's_order": {"agree": 6, "disagree": 0}, "mean_difference": 0.31, "mean_absolute_difference_as_percent_of_the_mean_size": 1.4, "mean_absolute_difference_in_changes_between_members_as_percent_of_their_mean_size": 0.5}, "PBEsol against r²SCAN": {"on_each_member's_sign": {"agree": 4, "disagree": 0}, "on_each_pair's_order": {"agree": 6, "disagree": 0}, "mean_difference": 0.175, "mean_absolute_difference_as_percent_of_the_mean_size": 0.8, "mean_absolute_difference_in_changes_between_members_as_percent_of_their_mean_size": 5.5}, "RPBE against r²SCAN": {"on_each_member's_sign": {"agree": 4, "disagree": 0}, "on_each_pair's_order": {"agree": 6, "disagree": 0}, "mean_difference": -2.0, "mean_absolute_difference_as_percent_of_the_mean_size": 9.3, "mean_absolute_difference_in_changes_between_members_as_percent_of_their_mean_size": 11.5}, "HSE06 against r²SCAN": {"on_each_member's_sign": {"agree": 4, "disagree": 0}, "on_each_pair's_order": {"agree": 6, "disagree": 0}, "mean_difference": 0.0525, "mean_absolute_difference_as_percent_of_the_mean_size": 0.3, "mean_absolute_difference_in_changes_between_members_as_percent_of_their_mean_size": 1.5}}}]}